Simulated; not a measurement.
{"formula": "HfCu5Au6", "space_group": "Immm", "property": "orbital make-up of the electronic states", "method": {"name": "r²SCAN, with Löwdin's projections of the states", "program": "our DFT code", "known_error": "In our tests on 61 crystals, our DFT code and VASP agreed within 0.05 eV on a centre and 1 point on a share nine times in ten, but another choice of orbitals often changes a share by 10 to 60% of itself, and typically moves a centre by 0.1 eV, or by 0.3 for an early metal's d and 0.7 for a metal's p."}, "notes": ["Our DFT code projects the states on free atoms' orbitals, made orthogonal by Löwdin's method, and our own script averages over energy, so counts and shares are approximate.", "A shell's centre is the mean energy of the middle 80% of its filled states, over all its element's atoms, and its marks are the means around their 10% and 90% points. Its count includes its share of the bonds, so a formally empty shell has one too.", "Energies are from the Fermi level, and states are counted down to −12 eV, or −17 for Hf 5d. A shell may have gaps between its marks, so its centre is a mean and needn't be a level. Weight in a distant band can pull a mark far out, and the centre too.", "Densities of states are of both spins, and are converged to about 5%, except beside narrow peaks and in dips. Those at the Fermi level are averaged over about 0.1 eV, so beside a steep edge they take in its tail.", "These states are calculated without spin–orbit coupling, which would split Au 5d and Hf 5d."], "caution": "Some of these results are doubtful; see the notes after them.", "structure": {"cell": {"a": 4.34, "b": 6.617, "c": 12.81}, "sites": [["Hf", "2a", 0, 0, 0], ["Cu", "2d", 0.5, 0, 0.5], ["Cu", "4i", 0, 0, 0.3292], ["Cu", "4j", 0.5, 0, 0.1553], ["Au", "4h", 0, 0.2287, 0.5], ["Au", "8l", 0, 0.2593, 0.172]], "relaxed_in": "r²SCAN", "starting_structure": "a calculated one from the Alexandria database"}, "values": {"filled_shells": {"Hf 5d": {"electrons_per_atom": 3.1, "centre_eV": -3.62, "lower_mark_eV": -6.8, "upper_mark_eV": -0.5}, "Cu 3d": {"electrons_per_atom": 9.8, "centre_eV": -2.67, "lower_mark_eV": -4.6, "upper_mark_eV": -1.9}, "Au 5d": {"electrons_per_atom": 9.7, "centre_eV": -5.07, "lower_mark_eV": -6.6, "upper_mark_eV": -2.7}}, "states_at_the_fermi_level_per_eV_per_atom": 0.29, "mean_states_per_eV_per_atom_in_ranges_from_the_fermi_level": {"−1.5 to 0 eV": 0.36, "−0.3 to 0 eV": 0.3, "0 to 0.3 eV": 0.32, "0 to 1.5 eV": 0.36}, "shares_at_the_fermi_level_percent": {"Hf 5d": 21, "Au 5d": 13, "Cu 3d": 12, "the rest": 54}, "states_at_the_fermi_level_per_eV_per_atom_of_its_element": {"Hf 5d": 0.74, "Cu 3d": 0.087, "Au 5d": 0.075}}, "ground_state": {"method": "r²SCAN", "program": "our DFT code", "energy_above_hull_meV_per_atom": 55, "magnetic_order": "none"}, "notes_on_the_results": {"notes": ["Within 1.5 eV of the Fermi level the density of states, per eV and atom and averaged over about 0.1 eV, is highest (0.45) at −1.10 eV. Within 1.5 eV of the Fermi level it is lowest (0.29) at −0.60 eV.", "The rest of the states lies in shells that aren't named, such as most elements' outer s, or in no orbital, as between the atoms. At the Fermi level it is so large that the named shells are a poor description. Most metals' empty p shells aren't projected on, so their neighbours' counts and shares take in part of that weight."]}, "run_times": {"this_property": ["Our DFT code, r²SCAN single point with density of states (12 atoms, 9×9×9 k-mesh, 16×16×16 k-mesh for the density of states): 1.7 min on 16 vCPUs (Intel Xeon)."]}}